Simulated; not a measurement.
{"formula": "TiFeP", "space_group": "Pnma", "property": "orbital make-up of the electronic states", "method": {"name": "r²SCAN, with Löwdin's projections of the states", "program": "our DFT code", "known_error": "In our tests on 61 crystals, our DFT code and VASP agreed within 0.05 eV on a centre and 1 point on a share nine times in ten, but another choice of orbitals often changes a share by 10 to 60% of itself, and typically moves a centre by 0.1 eV, or by 0.3 for an early metal's d and 0.7 for a metal's p."}, "notes": ["Our DFT code projects the states on free atoms' orbitals, made orthogonal by Löwdin's method, and our own script averages over energy, so counts and shares are approximate.", "A shell's centre is the mean energy of the middle 80% of its filled states, over all its element's atoms, and its marks are the means around their 10% and 90% points. Its count includes its share of the bonds, so a formally empty shell has one too.", "Energies are from the Fermi level, and states are counted down to −12 eV, or −17 for Ti 3d and P 3p. A shell may have gaps between its marks, so its centre is a mean and needn't be a level. Weight in a distant band can pull a mark far out, and the centre too.", "Densities of states are of both spins, and are converged to about 5%, except beside narrow peaks and in dips. Those at the Fermi level are averaged over about 0.1 eV, so beside a steep edge they take in its tail.", "The rest of the states lies in shells that aren't named, such as most elements' outer s, or in no orbital, as between the atoms. Most metals' empty p shells aren't projected on, so their neighbours' counts and shares take in part of that weight.", "The remaining notes are on the crystal's structure and ground state.", "r²SCAN puts the magnetic metals Cr, Fe and Co too low in energy beside many of their compounds, so one that has been made can seem unstable, most of all where that element is among its competing phases.", "r²SCAN can give a metal moments that are too large, or that the real one lacks, and can choose the wrong order."], "values": {"filled_shells": {"Ti 3d": {"electrons_per_atom": 3.1, "centre_eV": -2.51, "lower_mark_eV": -6.7, "upper_mark_eV": -0.4}, "Fe 3d": {"electrons_per_atom": 6.8, "centre_eV": -2.81, "lower_mark_eV": -5.3, "upper_mark_eV": -0.9}, "P 3p": {"electrons_per_atom": 3.9, "centre_eV": -5.26, "lower_mark_eV": -7.1, "upper_mark_eV": -2.6}}, "states_at_the_fermi_level_per_eV_per_atom": 0.58, "mean_states_per_eV_per_atom_in_ranges_from_the_fermi_level": {"−1.5 to 0 eV": 0.59, "−0.3 to 0 eV": 0.55, "0 to 0.3 eV": 0.56, "0 to 1.5 eV": 0.85}, "shares_at_the_fermi_level_percent": {"Ti 3d": 45, "Fe 3d": 45, "P 3p": 5, "the rest": 5}, "states_at_the_fermi_level_per_eV_per_atom_of_its_element": {"Ti 3d": 0.78, "Fe 3d": 0.78, "P 3p": 0.079}}, "structure": {"cell": {"a": 6.115, "b": 3.433, "c": 7.19}, "sites": [["Ti", "4c", 0.0344, 0.25, 0.1691], ["Fe", "4c", 0.1356, 0.25, 0.5634], ["P", "4c", 0.2604, 0.25, 0.8688]], "relaxed_in": "r²SCAN", "starting_structure": "a calculated one from the Materials Project"}, "ground_state": {"method": "r²SCAN", "program": "our DFT code", "energy_above_hull_meV_per_atom": 16, "magnetic_order": "antiferromagnetic"}, "notes_on_the_results": {"notes": ["Within 1.5 eV of the Fermi level the density of states, per eV and atom and averaged over about 0.1 eV, is highest (1.23) at the upper end of that range. Within 1.5 eV of the Fermi level it is lowest (0.46) at −0.85 eV.", "The remaining notes are on the crystal's structure and ground state.", "The crystal lies 16 meV per atom above another structure of this formula, one from the Materials Project in space group P-62m."]}, "run_times": {"this_property": ["Our DFT code, r²SCAN single point with density of states (12 atoms, 300 k-points, 1,881-point k-mesh for the density of states, spin-polarised): 90 s on 16 vCPUs (AMD EPYC)."]}}